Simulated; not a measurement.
{"reaction": "GeH3(NiPr2) → GeH4 + iPrN=CMe2", "what": "β-Hydride elimination from NiPr2 in (diisopropylamino)germane, in the gas", "ligands": {"NiPr2": "diisopropylamido"}, "about": "Each species is calculated as one uncharged molecule in vacuum, in its lowest form found, whatever its form in a real solid, liquid or vapour. Molecules are chosen to fill series, and some have never been made.", "series": ["β-Hydride elimination from NiPr2 in MH3(NiPr2), in the gas", "β-Hydride elimination from X in GeH3X, in the gas", "β-Hydride elimination from NiPr2 in Ge(NiPr2)Z3, in the gas"], "method": {"program": "The DFT code, in Gaussian basis sets, with all electrons and scalar relativity (X2C).", "structures": "Shapes, conformers and spins were searched with the learned potential OrbMol-v2. The lowest few of each spin were then relaxed in PBE0-D3(BJ), which also gave the harmonic vibrations. That used x2c-TZVPPall on C and H, and the energies' basis on other atoms.", "energies": "Single points on those structures, each with a search for lower electronic states, in x2c-TZVPPall (quadruple zeta from K on) with added diffuse functions, and with no counterpoise correction. Open shells are unrestricted, and so is a singlet where that lowers it. Each species has the spin that is lowest in ωB97M-V, which is the main method. ωB97M(2) is a double hybrid.", "CCSD(T)": "On restricted Hartree–Fock orbitals, in x2c-TZVPPall, plus MP2's change on going to x2c-QZVPPall with added diffuse functions. Hf to Hg instead have cc-pwCVTZ-PP and cc-pwCVQZ-PP, with core potentials. The valence is correlated, with any shells just under it, and the rest is frozen. It isn't extrapolated to a complete basis.", "thermal_terms": "An ideal gas at 1 bar, of rigid rotors with PBE0-D3(BJ)'s unscaled harmonic vibrations. The entropy of modes under about 100 cm⁻¹ is damped by Grimme's formula. Only one conformer counts, so entropies and free energies of floppy molecules are rough. All the methods share these terms, and the spin–orbit shift.", "charges_and_bond_orders": "Intrinsic charges and spin populations come from the DFT code's own form of intrinsic atomic orbitals, and bond orders are Wiberg–Mayer indices in similar orbitals.", "spin_orbit_coupling": "Only degenerate radicals' first-order lowering is counted, from their PBE0 orbitals, or for a free atom from the DFT code's built-in PBE atom."}, "check_against_measurements": "This kind of step is unchecked, as the check had no such case. On 16 measured enthalpies of reductive elimination (of H2, CH4, SiH4 or a halogen, mostly from groups 13 and 14), ωB97M-V is off by a mean of 11 kJ/mol (3.7%), and passes the marks that were set beforehand.", "check_of_the_search": "Of 139 random reactions that were searched again, with 2.5 times the effort and other random starts, 0 of 263 species and 2 of 32 saddles came out over 4 kJ/mol lower. The largest fall in a barrier was 41 kJ/mol (13%). The reaction enthalpies moved by a mean of 0.1 kJ/mol (0.04%). That leaves out 1 whose repeat hadn't ended.", "products_less_reactants": {"enthalpy_at_298_K_kJ_per_mol": {"ωB97M-V": 56.4, "PBE0-D3(BJ)": 60.3, "r²SCAN-D4": 49.5, "ωB97M(2)": 57.4, "CCSD(T)": 57.2}, "agreement": "The 5 values agree on its sign. They span 11 kJ/mol, or 19% of ωB97M-V's.", "its_parts_kJ_per_mol": {"ωB97M-V electronic energy": 73.0, "spin–orbit shift": 0.0, "PBE0-D3(BJ) zero-point energy": -20.5, "heating to 298 K": 4.0}, "PBE0-D3(BJ)_entropy_at_298_K_J_per_mol_K": 159, "ωB97M-V_Gibbs_energy_at_1_bar_kJ_per_mol": {"298 K": 9, "500 K": -23, "700 K": -55}, "D3(BJ)_dispersion's_part_of_PBE0's_value_kJ_per_mol": 18.3}, "barrier": {"path": "One step, in the reactant's spin, in which a hydrogen moves from the ligand's β carbon to the centre, through a four-membered ring. No other mechanism was searched, and one may be faster.", "search": "It's the lowest found in 24 tries with the learned potential OrbMol-v2, refined in PBE0-D3(BJ). It was followed downhill to both sides in PBE0-D3(BJ) too.", "check_against_measurements": "This reaction counts as unchecked, as the check had too few cases like it. A check on 9 measured activation energies (of β-hydride elimination from alkyls of B, Al and Ga, and of the decay of SiH4, Si2H6 and GeH4) missed its marks, as only 5 gave a saddle in PBE0. With ωB97M-V added for such saddles, 9 of the same cases give one, and ωB97M-V is off by a mean of 10 kJ/mol (6.3%), and most on Si2H6, whose saddle lies under its products. Its changes between like molecules are 83% off, and too few are clear for a verdict.", "from_the_separate_reactants_to_the_saddle_without_tunnelling": {"enthalpy_at_298_K_kJ_per_mol": {"ωB97M-V": 298.1, "PBE0-D3(BJ)": 287.2, "r²SCAN-D4": 277.9, "ωB97M(2)": 302.0, "CCSD(T)": 302.1}, "agreement": "The 5 values agree on its sign. They span 24 kJ/mol, or 8% of ωB97M-V's.", "its_parts_kJ_per_mol": {"ωB97M-V electronic energy": 316.3, "spin–orbit shift": 0.0, "PBE0-D3(BJ) zero-point energy": -17.2, "heating to 298 K": -1.0}, "PBE0-D3(BJ)_entropy_at_298_K_J_per_mol_K": -9, "ωB97M-V_Gibbs_energy_at_1_bar_kJ_per_mol": {"298 K": 301, "500 K": 302, "700 K": 302}, "D3(BJ)_dispersion's_part_of_PBE0's_value_kJ_per_mol": 0.7}, "saddle_in_PBE0-D3(BJ)": {"imaginary_wavenumber_cm⁻¹": 1080, "breaking": [{"bond": "C–H", "length_Å": 1.443, "order": 0.38}, {"bond": "Ge–N", "length_Å": 2.202, "order": 0.31}], "forming": [{"bond": "Ge–H", "length_Å": 1.726, "order": 0.39}], "moving_hydrogen's_intrinsic_charge_e": -0.07, "centre's_intrinsic_charge_e": 0.64, "atoms_Å": "Ge 0.000 0.000 0.000; H -0.199 -0.909 -1.277; H 0.249 1.407 -0.528; H 1.050 -0.781 0.797; C 0.928 2.699 2.014; C -0.549 2.339 1.919; C -1.278 2.979 3.099; N -0.654 0.894 1.903; C -1.819 0.291 1.535; C -3.134 1.021 1.384; C -1.995 -1.102 2.097; H 1.496 2.310 1.169; H 1.348 2.268 2.925; H 1.065 3.781 2.045; H -0.943 2.787 0.987; H -0.912 2.542 4.030; H -1.089 4.055 3.127; H -2.356 2.835 3.059; H -1.718 -0.078 0.143; H -3.017 1.986 0.894; H -3.546 1.184 2.384; H -3.845 0.416 0.822; H -2.716 -1.688 1.525; H -2.362 -0.989 3.122; H -1.043 -1.627 2.147"}}, "rates": {"method": "Transition-state theory for this one path, with no tunnelling or recrossing. It's capped where the step or its reverse would outrun the collisions of hard spheres 5 Å across. It's the forward rate alone, in the high-pressure limit, so a small molecule at a reactor's pressure can be far slower, and a surface far faster. The rates aren't checked against measurements, and an error of 10 kJ/mol changes one 8-fold at 300 °C. The methods share their entropies, whose error can be tenfold too, and isn't in the spread.", "200 °C": {"log10_of_the_rate_per_s": {"ωB97M-V": -20.3, "PBE0-D3(BJ)": -19.1, "r²SCAN-D4": -18.1, "ωB97M(2)": -20.7, "CCSD(T)": -20.7}, "spread_across_methods_in_powers_of_ten": 2.7, "in_ωB97M-V": {"set_by": "the saddle", "ΔH_kJ_per_mol": 298, "log10_of_the_prefactor_of_exp(−ΔH/RT)_per_s": 12.6}}, "300 °C": {"log10_of_the_rate_per_s": {"ωB97M-V": -14.4, "PBE0-D3(BJ)": -13.4, "r²SCAN-D4": -12.6, "ωB97M(2)": -14.8, "CCSD(T)": -14.8}, "spread_across_methods_in_powers_of_ten": 2.2, "in_ωB97M-V": {"set_by": "the saddle", "ΔH_kJ_per_mol": 298, "log10_of_the_prefactor_of_exp(−ΔH/RT)_per_s": 12.7}}, "400 °C": {"log10_of_the_rate_per_s": {"ωB97M-V": -10.3, "PBE0-D3(BJ)": -9.4, "r²SCAN-D4": -8.7, "ωB97M(2)": -10.6, "CCSD(T)": -10.6}, "spread_across_methods_in_powers_of_ten": 1.9, "in_ωB97M-V": {"set_by": "the saddle", "ΔH_kJ_per_mol": 298, "log10_of_the_prefactor_of_exp(−ΔH/RT)_per_s": 12.8}}}, "species": [{"species": "GeH3(NiPr2)", "name": "(diisopropylamino)germane", "formula": "C6H17GeN", "spin": "singlet", "starts_relaxed": {"by the learned potential": 32, "by DFT, until clearly higher": 3}, "in_PBE0-D3(BJ)": {"bonds_to_the_centre": [{"ligand": "H", "count": 2, "distances_Å": {"Ge–H": 1.527}, "bond_order": 0.95, "relaxed_force_constant_N_per_m": 268, "ligand's_intrinsic_charge_e": -0.09}, {"ligand": "H", "count": 1, "distances_Å": {"Ge–H": 1.541}, "bond_order": 0.91, "relaxed_force_constant_N_per_m": 250, "ligand's_intrinsic_charge_e": -0.13}, {"ligand": "NiPr2", "count": 1, "distances_Å": {"Ge–N": 1.83}, "bond_order": 0.9, "relaxed_force_constant_N_per_m": 332, "ligand's_intrinsic_charge_e": -0.29}], "angles_degrees": {"H–Ge–H": [108, 109, 111], "H–Ge–N": [106, 109, 114]}, "centre's_charge_e": {"intrinsic": 0.6, "Bader": 1.6}, "dipole_moment_D": 0.75, "highest_filled_level_eV": -5.97, "orbital_gap_eV": 5.73, "zero_point_energy_kJ_per_mol": 572.9, "entropy_at_298_K_J_per_mol_K": 444, "strongest_harmonic_infrared_bands_[cm⁻¹,km/mol]": [[844, 158], [1232, 128], [2076, 159], [2156, 123], [3120, 139]], "atoms_Å": "Ge 0.000 0.000 0.000; H -0.128 -1.521 0.061; H -0.209 0.445 -1.461; H 1.388 0.452 0.453; C -1.226 2.440 2.974; C -0.985 2.158 1.496; C -1.793 3.107 0.614; N -1.181 0.747 1.181; C -2.533 0.213 1.308; C -2.547 -1.026 2.194; C -3.207 -0.067 -0.031; H -0.606 1.789 3.591; H -2.271 2.275 3.250; H -0.987 3.479 3.211; H 0.075 2.364 1.307; H -2.866 2.974 0.770; H -1.555 4.148 0.844; H -1.580 2.934 -0.443; H -3.128 0.980 1.813; H -2.122 -0.799 3.172; H -1.952 -1.826 1.747; H -3.564 -1.401 2.331; H -4.239 -0.394 0.113; H -2.688 -0.864 -0.571; H -3.213 0.821 -0.664"}}, {"species": "GeH4", "name": "germane", "formula": "H4Ge", "spin": "singlet", "starts_relaxed": {"by the learned potential": 16, "by DFT, until clearly higher": 3}, "in_PBE0-D3(BJ)": {"bonds_to_the_centre": [{"ligand": "H", "count": 4, "distances_Å": {"Ge–H": 1.525}, "bond_order": 0.98, "relaxed_force_constant_N_per_m": 272, "ligand's_intrinsic_charge_e": -0.08}], "angles_degrees": {"H–Ge–H": [109, 110]}, "centre's_charge_e": {"intrinsic": 0.33, "Bader": 1.37}, "dipole_moment_D": 0.0, "highest_filled_level_eV": -9.63, "orbital_gap_eV": 9.37, "zero_point_energy_kJ_per_mol": 77.8, "entropy_at_298_K_J_per_mol_K": 217, "strongest_harmonic_infrared_bands_[cm⁻¹,km/mol]": [[822, 287], [2170, 375]], "atoms_Å": "Ge 0.000 0.000 0.000; H 1.116 -0.824 -0.632; H 0.448 1.453 0.119; H -0.317 -0.553 1.386; H -1.247 -0.076 -0.874"}}, {"species": "iPrN=CMe2", "name": "N-isopropyl-2-propanimine", "formula": "C6H13N", "smiles": "CC(C)=NC(C)C", "spin": "singlet"}], "run_times": ["search over shapes, conformers and spins, with the learned potential OrbMol-v2, 3 runs (5 to 25 atoms): 17 to 197 s each on 4 vCPUs (AMD EPYC).", "PBE0-D3(BJ) relaxations and vibrations, in the DFT code, 2 runs (20 to 25 atoms): 37 to 376 s each on 8 vCPUs (AMD EPYC).", "single points in four functionals, with PBE0's charges and bond orders, in the DFT code, 3 runs (20 to 25 atoms): 65 to 228 s each on 8 vCPUs (AMD EPYC).", "PBE0-D3(BJ) relaxations and vibrations, in the DFT code (5 atoms): 30 s on 4 vCPUs (AMD EPYC).", "single points in four functionals, with PBE0's charges and bond orders, in the DFT code (5 atoms): 11 s on 4 vCPUs (AMD EPYC).", "CCSD(T) in a triple-zeta basis, and MP2 in a quadruple-zeta one, in the DFT code, 2 runs (25 atoms): 498 to 557 s each on 32 vCPUs (AMD EPYC, Intel Xeon).", "CCSD(T) in a triple-zeta basis, and MP2 in a quadruple-zeta one, in the DFT code (5 atoms): 5 s on 4 vCPUs (AMD EPYC).", "CCSD(T) in a triple-zeta basis, and MP2 in a quadruple-zeta one, in the DFT code (20 atoms): 142 s on 16 vCPUs (AMD EPYC).", "search for the saddle point, with the learned potential OrbMol-v2 (25 atoms): 988 s on 4 vCPUs (AMD EPYC).", "PBE0-D3(BJ) saddle search and vibrations, in the DFT code (25 atoms): 820 s on 8 vCPUs (AMD EPYC)."]}